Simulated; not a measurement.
{"formula": "AgGeTeO6", "space_group": "C2/c", "property": "relaxed structure and formation energy", "method": {"name": "r²SCAN", "program": "dft", "known_error": "On oxides and halides in our tests, it missed measured formation enthalpies by 0.07 eV per atom and volumes by 1% on average. Its competing phases and elements may have used any of our builds. Put on one zero, their energies agreed within 0.13 meV per atom in nine of ten, but about one magnetic run in fifty ended in another state."}, "notes": ["A learned potential took the relaxation's first steps, and DFT finished it. No distortion of lower symmetry was looked for, except any that an order of spins or orbitals brings, so the crystal may be unstable against one.", "The values with spin–orbit coupling rest on a further run, with no atom moved and the spins started along c. All the others leave it out.", "The hull is built from a list of measured and predicted phases of these elements, in the same method. Most of those were relaxed by a learned potential and then loosely by DFT, which in a few left the potential's cell as it was.", "In our tests the cohesive energies of 22 transition metals missed by 0.4 eV per atom on average, and a compound carries its elements' errors in proportion.", "A label such as O1 counts that element's sites, in the structure's order.", "Our list of phases has no other structure of this formula, so none was compared.", "Its gap is called direct or indirect in the zone of the magnetic cell, which is twice as large as the crystal's primitive cell and folds its bands.", "r²SCAN can choose the wrong magnetic order, or give one to a crystal that really has none."], "caution": "Some of these results are doubtful; see the notes after them.", "values": {"formation_energy_eV_per_atom": -1.082, "energy_above_hull_meV_per_atom": 7, "cohesive_energy_eV_per_atom": 3.98, "band_gap_eV": 0.71, "gap_is_direct": false, "least_direct_gap_eV": 0.74, "density_g_per_cm3": 6.23, "volume_Å3_per_atom": 11.97, "magnetic_order": "antiferromagnetic", "kind_of_order_is_decided_in_this_method": false, "net_moment_μB_per_formula_unit": 0.0, "formation_energy_with_spin_orbit_eV_per_atom": -1.074, "band_gap_with_spin_orbit_eV": 0.7, "dimensions_of_bonding": 3, "is_polar": false, "nearest_neighbours_Å": {"Ge–O": 1.87, "Te–O": 1.9, "Ag–O": 2.18}, "neighbours": {"Ag": "6 O (2 at 2.18, 2 at 2.23 and 2 at 2.62 Å) [AgO₆ octahedron, uneven bonds, angles 84 to 96°]", "Ge": "6 O (2 at 1.87, 2 at 1.90 and 2 at 1.93 Å) [GeO₆ octahedron, angles 81 to 95°]", "Te": "6 O (2 at 1.90 and 4 at 1.95 Å) [TeO₆ octahedron, angles 78 to 95°]", "O1": "1 Ge at 1.90 Å, 1 Te at 1.95 Å (Ge–O–Te 100°) and 1 Ag at 2.23 Å", "O2": "1 Ge at 1.87 Å, 1 Te at 1.90 Å (Ge–O–Te 101°) and 1 Ag at 2.62 Å", "O3": "1 Ge at 1.93 Å, 1 Te at 1.95 Å (Ge–O–Te 98°) and 1 Ag at 2.18 Å"}, "shortest_distances_of_other_pairs_Å": {"Ag–Ge": 3.61}, "lowest_mixture_of_other_formulas": [{"formula": "AgTeO4", "space_group": "P2_1/c", "share_of_atoms": 0.667, "formation_energy_eV_per_atom": -0.724, "structure_is_by_analogy": true}, {"formula": "GeO2", "space_group": "P4_2/mnm", "share_of_atoms": 0.333, "formation_energy_eV_per_atom": -1.818, "structure_is_from": "the Materials Project"}], "energy_above_that_mixture_meV_per_atom": 7}, "structure": {"cell": {"a": 5.027, "b": 8.854, "c": 9.692, "beta": 93.04}, "sites": [["Ag", "4a", 0, 0, 0], ["Ge", "4e", 0, 0.3635, 0.25], ["Te", "4e", 0, 0.6972, 0.25], ["O", "8f", 0.1408, 0.4734, 0.8577], ["O", "8f", 0.1939, 0.2201, 0.3556], ["O", "8f", 0.1968, 0.154, 0.8622]], "relaxed_in": "r²SCAN", "before_relaxation": {"source": "a calculated one from the Alexandria database", "space_group": "P-31c", "cell": {"a": 5.143, "c": 9.775}, "sites": [["Ag", "2b", 0, 0, 0], ["Ge", "2c", "1/3", "2/3", 0.25], ["Te", "2d", "2/3", "1/3", 0.25], ["O", "12i", 0.0048, 0.3732, 0.1413]]}}, "notes_on_the_results": {"notes": ["The crystal's relaxation began in space group P-31c with 18 atoms in the primitive cell, and didn't keep that symmetry.", "Through its 6 O, Ag shares corners with 6 Ge and 6 Te. Through its 6 O, Ge shares edges with 3 Te, and corners with 6 Ag. Through its 6 O, Te shares edges with 3 Ge, and corners with 6 Ag.", "The formation energy is relative to fcc Ag, diamond Ge, trigonal Te and O₂ molecules.", "The magnetic order is undecided, since the states that were compared may fill their orbitals differently.", "Against the structure on which the magnetic orders were first compared, the lowest one's relaxation strains the crystal by up to 2.9% and shifts atoms by up to 0.30 Å.", "Without a U, the gap in r²SCAN of a compound with moments on an open d shell can be several times too narrow."]}, "run_times": {"relaxation_and_ground_state": ["The learned potential PET-MAD, first guess at the structure, which DFT may not use (18 atoms): 14 s on 4 vCPUs (AMD EPYC).", "r²SCAN single point, 2 runs (18 atoms): 11 s (196 k-points, light settings) and 12 s (48 k-points, spin-polarised) on 4 vCPUs (AMD EPYC).", "r²SCAN single point, 16 runs (spin-polarised): from 8 s (18 atoms, 192 k-points, light settings) to 1.8 min (36 atoms, 300 k-points) on 16 vCPUs (AMD EPYC), summing to 11 min.", "r²SCAN relaxation, 5 runs (spin-polarised): from 18 s (18 atoms, 256 k-points, 6 steps) to 4.2 min (72 atoms, 60 k-points, 13 steps) on 16 vCPUs (AMD EPYC), summing to 8.4 min.", "r²SCAN single point (18 atoms, 196 k-points, spin-polarised, light settings): 20 s on 16 vCPUs (AMD EPYC).", "r²SCAN single point with band energies, 4 runs (36 atoms, spin-polarised): from 19 s (45 k-points, bands at 13 k-points) to 1.8 min (300 k-points, bands at 120 k-points) on 16 vCPUs (AMD EPYC), summing to 4.8 min.", "r²SCAN+SOC single point with band energies (36 atoms, 45 k-points, bands at 13 k-points): 5.5 min on 16 vCPUs (AMD EPYC).", "Together these used 8.1 vCPU-hours."]}}